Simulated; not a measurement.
{"series": "On fluorinated monoclinic ZrO₂(-111), with 18.0 F per nm², SiCl₄ hands one Cl after another to one Zr atom", "what_changes": "the number that the atom has already", "about": "These values are gathered from the members' own records, and the series may have further members that aren't given here. A pair of members is compared in the methods that have both. The methods disagree on it if two put it in opposite orders, each by more than any stated margin, and it's otherwise too close to tell if one is within that margin. Signs are counted likewise. A percentage is null where the mean size is within the margin. Agreement between methods doesn't show that they're right.", "quantities": [{"quantity": "the adsorption energy, in eV", "methods_and_checks": ["A model of a step in thermal atomic layer etching. Materials and reagents are varied systematically, so this pair needn't be a known or workable etch. A star marks what is bound to the surface. Each gas is the one written molecule, though some would condense or form dimers, as those of Al and Ga do strongly. Plane-wave PAW DFT on slabs in the DFT code, with no zero-point terms. A learned potential proposed the structures, r²SCAN+rVV10 converged them, and any other method is a single point on those. This sort missed our check against the temperatures at which chlorosilanes begin to exchange Cl for F on fluoride powders, which tests only an order. Over 14 cases, the path's highest point over the free reagent in r²SCAN+rVV10 put 16 of 22 like pairs (73%) in the measured order, where the mark was 75% and chance gives 50%. No other reagent or sort of surface was tested. Si(CH₃)₄, which doesn't react, lay above SiCl₄ on 5 of the 5 fluorides that have both values, where the mark was 5 of 6. No single step's measured barrier was found. RPBE has no dispersion term, so can put a state that dispersion binds, as it does a large adsorbed molecule, far too high. The methods' agreement is therefore also counted without it. A search with twice the effort and another seed led DFT to a highest saddle or a product over 0.1 eV lower in 8 of 28 repeated cases (by up to 1.19 eV), and to another sort of outcome in 3. On bare oxides alone, it found a lower one in 4 of 7. "], "members": [{"member": "0", "note": "F* + SiCl₄ → Cl* + SiFCl₃. It's on the prepared surface, which can rebuild to a lower form. Its own record lists a doubt.", "r²SCAN+rVV10": -0.45, "HSE06-D3(BJ)": -0.59, "rev-vdW-DF2": -0.35, "RPBE": 0.32, "ωB97M-V": -0.49}, {"member": "1", "note": "F* + SiCl₄ → Cl* + SiFCl₃. Its own record lists a doubt.", "r²SCAN+rVV10": -0.45, "HSE06-D3(BJ)": -0.59, "rev-vdW-DF2": -0.35, "RPBE": 0.34, "ωB97M-V": -0.5}, {"member": "2", "note": "F* + SiCl₄ → Cl* + SiFCl₃. The forms with several ligands are from one search alone. Its starting surface may be metastable. Its own record lists a doubt.", "r²SCAN+rVV10": -0.48, "HSE06-D3(BJ)": -0.63, "rev-vdW-DF2": -0.39, "RPBE": 0.35, "ωB97M-V": -0.54}], "agreement": {"margin": 0.03, "all methods but RPBE": {"on_each_member's_sign": {"agree": 3, "disagree": 0}, "on_each_pair's_order": {"agree": 0, "disagree": 0, "too_close_to_tell": 3}}, "all methods": {"on_each_member's_sign": {"agree": 0, "disagree": 3}, "on_each_pair's_order": {"agree": 0, "disagree": 0, "too_close_to_tell": 3}}, "HSE06-D3(BJ) against r²SCAN+rVV10": {"on_each_member's_sign": {"agree": 3, "disagree": 0}, "on_each_pair's_order": {"agree": 0, "disagree": 0, "too_close_to_tell": 3}, "mean_difference": -0.143, "mean_absolute_difference_as_percent_of_the_mean_size": 31.2, "mean_absolute_difference_in_changes_between_members_as_percent_of_their_mean_size": null}, "rev-vdW-DF2 against r²SCAN+rVV10": {"on_each_member's_sign": {"agree": 3, "disagree": 0}, "on_each_pair's_order": {"agree": 0, "disagree": 0, "too_close_to_tell": 3}, "mean_difference": 0.0967, "mean_absolute_difference_as_percent_of_the_mean_size": 21.0, "mean_absolute_difference_in_changes_between_members_as_percent_of_their_mean_size": null}, "ωB97M-V against r²SCAN+rVV10": {"on_each_member's_sign": {"agree": 3, "disagree": 0}, "on_each_pair's_order": {"agree": 0, "disagree": 0, "too_close_to_tell": 3}, "mean_difference": -0.05, "mean_absolute_difference_as_percent_of_the_mean_size": 10.9, "mean_absolute_difference_in_changes_between_members_as_percent_of_their_mean_size": null}, "RPBE against r²SCAN+rVV10": {"on_each_member's_sign": {"agree": 0, "disagree": 3}, "on_each_pair's_order": {"agree": 0, "disagree": 0, "too_close_to_tell": 3}, "mean_difference": 0.797, "mean_absolute_difference_as_percent_of_the_mean_size": 173.2, "mean_absolute_difference_in_changes_between_members_as_percent_of_their_mean_size": null}}}]}